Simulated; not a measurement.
{"formula": "Rb3AsS4", "space_group": "I-43m", "property": "effective masses", "method": {"name": "r²SCAN+rVV10 without spin–orbit coupling or phonons, as the bare bands' conductivity masses, averaged over each edge's carriers at 300 K", "program": "The DFT code and BoltzTraP2 26.3.1", "known_error": "In our tests against HSE06 with spin–orbit coupling, r²SCAN's mean masses were 8% off for the electrons of 12 semiconductors and 13% off for the holes of nine, which were mostly too light."}, "notes": ["The distance to the next band is the least at one k-point, among the states within 0.1 eV of the edge.", "The remaining notes are on the crystal's structure and ground state.", "The gap in r²SCAN+rVV10 is typically 20 to 30% too narrow, by our tests."], "caution": "The crystal's structure or ground state is in some doubt; see the notes after the results.", "structure": {"cell": {"a": 7.886}, "sites": [["Rb", "6b", 0, 0.5, 0.5], ["As", "2a", 0, 0, 0], ["S", "8c", 0.1604, 0.1604, 0.1604]], "relaxed_in": "r²SCAN+rVV10", "starting_structure": "a calculated one, made by putting other elements into a structure from the Materials Project or the Crystallography Open Database and relaxing it with the learned potential PET-OMat"}, "values": {"electron_mass_mₑ": 0.9, "electron_density_of_states_mass_mₑ": 0.85, "effective_density_of_conduction_states_at_300_K_per_cm3": 2e+19, "conduction_bottom_at": "H", "distance_to_the_next_conduction_band_eV": 2.21, "hole_mass_mₑ": 2.4, "hole_density_of_states_mass_mₑ": 4.4, "effective_density_of_valence_states_at_300_K_per_cm3": 2.3e+20, "valence_top_at": "H", "distance_to_the_next_valence_band_eV": 0.0}, "ground_state": {"method": "r²SCAN+rVV10", "program": "dft", "energy_above_hull_meV_per_atom": 51, "magnetic_order": "none"}, "notes_on_the_results": {"notes": ["Three bands meet at the valence top, to within 5 meV.", "The remaining notes are on the crystal's structure and ground state.", "The crystal lies 51 meV per atom above another structure of this formula, one from Alexandria in space group Pnma."]}, "run_times": {"this_property": ["r²SCAN+rVV10 single point with band energies, 3 runs (8 atoms, 32 k-points): from 4 s (bands at 16 k-points) to 17 s (bands at 24 k-points) on 4 vCPUs, summing to 28 s.", "r²SCAN+rVV10 single point with band energies, 2 runs (8 atoms, 32 k-points, bands at 320 k-points): 16 to 29 s each on 16 vCPUs (Intel Xeon).", "BoltzTraP2, band interpolation and Boltzmann transport (8 atoms, 7 bands, 91 irreducible k-points): 5 s on 4 vCPUs (Intel Xeon).", "Together these used 14 vCPU-minutes."]}}